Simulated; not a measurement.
{"formula": "Rb6SbO5Cl", "space_group": "F-43m", "property": "lattice thermal conductivity", "of": {"temperature_K": 300}, "method": {"name": "harmonic phonons by finite displacements in r²SCAN+rVV10", "program": "Our DFT code for the forces and phonopy 4.13 for the interpolation, with our own scripts for the force constants and sums", "known_error": "In our tests of r²SCAN, 11 of 136 crystals with a measured structure had an imaginary mode, and in 7 crystals whose lowest mode was at 20i to 73i cm⁻¹, VASP's lay within 9 cm⁻¹ of it."}, "notes": ["The values leave out spin–orbit coupling.", "The remaining notes are on the crystal's structure and ground state.", "The gap in r²SCAN+rVV10 is typically 20 to 30% too narrow, by our tests."], "caution": "Some of these results are doubtful; see the notes after them.", "values": {"conductivity_W_per_m_K": null}, "structure": {"cell": {"a": 11.309}, "sites": [["Rb", "24f", 0.238, 0, 0], ["Sb", "4c", 0.25, 0.25, 0.25], ["O", "4a", 0, 0, 0], ["O", "16e", 0.3461, 0.3461, 0.3461], ["Cl", "4d", 0.75, 0.75, 0.75]], "relaxed_in": "r²SCAN+rVV10", "starting_structure": "a calculated one, made by putting other elements into a structure from the Materials Project or the Crystallography Open Database and relaxing it with the learned potential PET-OMat"}, "ground_state": {"method": "r²SCAN+rVV10", "program": "our DFT code", "energy_above_hull_meV_per_atom": 84, "magnetic_order": "none"}, "notes_on_the_results": {"notes": ["No conductivity was calculated, since the Boltzmann equation needs every phonon to be real.", "There are imaginary modes at 3 of the 3 wavevectors that were calculated. The lowest calculated mode is 44i cm⁻¹ at Γ. It has 60% of its kinetic energy on Cl and 38% on Rb. Cl moves furthest. So the crystal would distort at 0 K, unless zero-point motion prevents it. Heat can make such a structure stable, which harmonic phonons can't show."]}, "run_times": {"this_property": ["Our DFT code, r²SCAN+rVV10 single point (13 atoms, 4×4×4 k-mesh): 35 s on 4 vCPUs (Intel Xeon).", "Our DFT code, r²SCAN+rVV10 single point, 22 runs: from 5 s (13 atoms, 4×4×4 k-mesh) to 44 s (26 atoms, 32 k-points) on 16 vCPUs, summing to 7.2 min.", "Our DFT code, r²SCAN DFPT permittivity and Born charges with their ground state (13 atoms, 4×4×4 k-mesh, further k-points of its own for the field's response): 15 s on 16 vCPUs (Intel Xeon).", "phonopy, phonon spectrum and thermal properties from given force constants (13 atoms): 2 s on 4 vCPUs (AMD EPYC).", "phonopy, phonon density of states from given force constants (13 atoms): 2 s on 4 vCPUs (AMD EPYC).", "Together these used 2.0 vCPU-hours."]}}